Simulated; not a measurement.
{"material": "amorphous SiO₂/largely crystalline HfO₂ with an oxide layer of Sr, at 10.9×10¹⁴ cations/cm²", "family": "thinner and thicker dipole layers between amorphous silica and largely crystalline hafnia", "design": {"dopant": "Sr", "codopant": null, "share": 50, "cations": 12}, "added_cations_1e14_per_cm2": {"Sr": 10.88}, "method": "Learned potentials made this structure. NEP89 quenched the two films, and PET-MAD relaxed them, and then, with every mass set to 25 u, melted the middle of the stack at 5000 K, held it at 3200 K for 4.5 ps, cooled it to 1400 K in 9 ps and then to 100 K, and relaxed it. r²SCAN at 500 eV (PAW, Γ point, dipole correction) then relaxed it for up to 12 steps, towards 0.12 eV/Å. Atoms tagged 0 stayed where the potentials put them, and those tagged 2 moved as one body. The undoped stacks' and crystalline oxides' values were calculated beforehand in the DFT code, with the same PAW files. A threshold shift is the vacuum step of a blank, which is the same stack with a layer of HfO₂, less this stack's. The blank's layer has as many cations as this one. What HSE06 adds to the blank is taken from a blank with eight. No cell was tested for whether bonds still join the silica to the hafnia.", "check_against_measurements": "At this dose the method failed its check. With La, Al and Y, mean shifts from the blank were 0.37 V off, where predicting no shift gives 0.29, though the three came out in the measured order. From the stack with no layer, which wasn't the check's zero, they were 0.20 V off. The measured values were interpolated or scaled from other doses, and the other elements and quantities are unchecked at this one. Measured with Sr alone, in other stacks: the most negative of five caps of unknown dose (Kirsch et al., Applied Physics Letters, 2008), whose shifts were 0.25 to 0.6 V in size (Sivasubramani et al., VLSI Symposium 2007).", "limits": "There is no silicon channel, gate metal or fixed charge, and the layer was put at the interface by hand. The potentials have no explicit long-range electrostatics. PET-MAD's energies favour large dipoles more than r²SCAN's do, so it probably exaggerates differences between layers. The slab's free faces can set its gap. The melt's height is fixed by an assumed volume for each oxide, which the added thickness mostly repeats.", "note": "This is one small glass. Its step scatters from glass to glass by 0.6 to 1.2 V, depending on the layer, so only the mean of many is a prediction. A state's shares are as the DFT code divides it among the atoms, and another division would give other shares.", "zero_of_the_shifts": "The blank only adds HfO₂ to HfO₂, which should shift nothing, yet its vacuum step lies 0.41 ± 0.05 V from that of the stack with no layer, for an unknown cause. So the zero of these shifts is unsure by about that much, and those from the blank were mostly more negative than the measured ones.", "threshold_shift_of_all_cells_V": {"mean": -1.608, "standard_error": 0.092, "cells": 128, "mean_from_the_stack_with_no_layer": -1.198}, "r2SCAN": {"vacuum_step_hafnia_less_silica_eV": -0.597, "slab_gap_eV": 2.689, "highest_filled_state_shares": {"Si": 0.0, "O": 0.9, "Hf": 0.01, "Sr": 0.09}, "lowest_empty_state_shares": {"Si": 0.0, "O": 0.43, "Hf": 0.57, "Sr": 0.0}, "threshold_shift_V": -0.108, "largest_force_left_eV_per_angstrom": 0.059, "dopants": {"Sr": {"effective_coordination_number": 5.2, "oxygen_bond_angstrom": 2.513, "share_of_its_oxygens_on_Si": 0.46, "share_of_its_oxygens_on_Hf": 0.56}}, "Si_O_Si_bridges": 42, "oxygens_on_one_Si": 12, "O_O_bonds": 0}, "structure_from_the_learned_potentials": {"cell_angstrom": [10.5, 10.5, 30.0], "elements": "Si Si O O Si O Si O O O O O Si O O O Si O O O O Si O O Si O O O O O Si O O O O O O Si O O Si O O O Si O O O O O O Si O Si O O O Si O Si Si O Si Si Si Si Si O Si O Si O O O O Hf O Hf O O Hf O O Hf Hf Hf O Hf Hf O Hf O O O O O O O O Hf Hf O O O Hf Hf O Hf O O O O O Hf O O Hf Hf O O O Hf O O O O O Hf O O O Hf Hf O O O O Hf Hf Hf O O O O O O Sr Sr O Sr Sr Sr Sr O O Sr Sr O O Sr O O O Sr O Sr Sr O", "tags": "111011001010100101001111001110011000111011100111001000000111101000000110222122221111121121111222212122212212221121122211112111211122212211212121111111111111111111111111", "positions_angstrom": [[9.227, 8.645, 11.126], [8.537, 5.945, 12.529], [9.56, 7.802, 9.754], [8.092, 8.083, 7.611], [0.153, 2.605, 8.951], [5.703, 8.197, 12.204], [3.524, 4.917, 7.636], [3.116, 3.634, 6.692], [10.392, 1.11, 9.57], [4.098, 6.416, 5.145], [4.488, 5.04, 11.808], [0.769, 2.7, 5.715], [0.062, 0.726, 11.14], [2.774, 8.664, 6.114], [2.64, 6.227, 7.277], [7.622, 1.564, 9.622], [5.498, 5.743, 5.777], [0.199, 3.679, 10.148], [1.29, 6.825, 5.189], [4.812, 10.078, 5.709], [3.428, 0.429, 10.753], [4.311, 4.317, 10.417], [8.982, 7.532, 12.267], [3.502, 2.93, 10.623], [6.309, 0.128, 5.903], [5.06, 5.32, 7.283], [3.664, 7.765, 10.575], [4.196, 7.279, 16.65], [3.36, 4.915, 9.216], [6.863, 2.955, 7.346], [2.055, 2.389, 6.672], [5.082, 1.624, 9.015], [1.714, 8.354, 16.375], [10.346, 6.828, 7.53], [1.585, 2.335, 8.23], [8.13, 5.674, 8.624], [9.758, 4.894, 12.402], [7.722, 0.815, 11.116], [6.513, 1.176, 12.052], [6.619, 6.899, 5.721], [0.606, 4.658, 11.466], [1.354, 1.408, 11.809], [6.132, 7.028, 9.769], [3.594, 10.123, 8.144], [2.75, 7.057, 5.884], [7.565, 5.452, 11.296], [5.862, 4.323, 9.737], [5.457, 9.563, 9.898], [6.418, 1.572, 5.144], [9.166, 7.465, 5.289], [9.186, 1.278, 11.843], [3.431, 10.082, 6.537], [10.021, 4.987, 5.778], [7.791, 7.989, 6.003], [2.642, 0.963, 6.174], [6.151, 4.342, 5.169], [6.517, 0.387, 7.488], [2.874, 7.499, 15.643], [0.092, 9.573, 11.309], [4.408, 0.202, 9.471], [2.967, 1.79, 11.627], [9.66, 3.036, 7.699], [6.895, 5.608, 9.825], [9.029, 7.041, 8.45], [10.364, 6.546, 5.919], [6.956, 3.012, 5.713], [6.589, 1.735, 8.373], [8.534, 3.008, 5.316], [9.867, 3.431, 6.124], [1.663, 4.065, 12.508], [5.236, 8.101, 10.68], [7.341, 9.453, 5.45], [6.083, 7.398, 24.85], [8.475, 9.147, 22.843], [3.275, 0.397, 24.798], [4.897, 5.306, 16.934], [5.754, 2.148, 23.039], [9.892, 0.394, 23.328], [6.082, 0.398, 24.851], [3.225, 9.148, 22.841], [7.106, 7.27, 18.382], [9.552, 4.435, 16.308], [9.403, 2.034, 18.908], [1.619, 1.801, 21.212], [8.662, 0.314, 17.969], [7.226, 9.147, 24.428], [10.114, 7.437, 21.199], [8.604, 2.294, 20.641], [4.641, 7.398, 23.324], [5.12, 4.855, 15.002], [0.541, 9.15, 20.495], [5.586, 9.787, 15.473], [7.647, 2.996, 14.642], [5.754, 5.647, 23.038], [3.225, 2.149, 22.841], [0.833, 0.394, 24.854], [3.225, 5.651, 22.842], [2.199, 6.037, 15.299], [8.523, 3.898, 24.802], [6.18, 5.571, 20.855], [1.978, 5.645, 24.429], [6.082, 3.899, 24.852], [0.503, 9.146, 23.041], [5.563, 5.966, 19.021], [7.228, 5.647, 24.429], [1.978, 2.145, 24.428], [0.622, 5.433, 19.251], [7.227, 2.146, 24.429], [0.833, 3.896, 24.856], [3.273, 3.897, 24.797], [6.671, 1.029, 17.862], [2.193, 0.025, 20.644], [8.474, 2.148, 22.844], [5.649, 9.958, 17.363], [6.866, 6.443, 16.602], [3.274, 7.398, 24.8], [9.89, 7.395, 23.329], [4.642, 3.898, 23.324], [4.953, 0.005, 21.203], [2.257, 2.862, 19.831], [7.392, 7.328, 20.64], [9.556, 5.656, 20.327], [0.502, 5.645, 23.042], [3.448, 8.169, 14.269], [2.13, 8.082, 19.905], [8.798, 6.342, 18.635], [0.502, 2.146, 23.044], [3.778, 9.238, 20.072], [10.093, 3.664, 21.224], [10.278, 0.67, 21.245], [0.834, 7.395, 24.853], [1.979, 9.144, 24.428], [9.89, 3.895, 23.33], [5.742, 8.839, 19.255], [8.524, 7.398, 24.803], [8.524, 0.396, 24.801], [7.59, 9.041, 17.555], [6.693, 9.279, 21.038], [4.642, 0.399, 23.326], [7.644, 4.499, 15.836], [5.753, 9.148, 23.038], [7.688, 0.398, 20.509], [8.474, 5.649, 22.844], [3.841, 10.325, 18.319], [4.808, 4.142, 21.175], [10.192, 9.602, 18.827], [2.811, 3.682, 14.643], [1.758, 7.639, 9.345], [3.694, 1.895, 13.042], [4.788, 10.234, 13.296], [2.808, 6.524, 12.616], [6.062, 3.475, 12.989], [9.896, 2.244, 14.595], [1.518, 2.178, 15.866], [8.036, 9.698, 10.901], [1.528, 0.066, 16.976], [0.114, 6.613, 16.924], [4.744, 7.47, 21.247], [1.072, 6.088, 10.897], [5.92, 7.418, 14.53], [7.665, 4.19, 20.458], [9.607, 0.57, 16.372], [7.798, 5.805, 13.941], [4.887, 2.612, 18.9], [6.353, 3.914, 17.3], [0.849, 3.401, 17.802], [2.876, 5.555, 20.098], [3.436, 4.306, 17.758]]}, "structure_after_r2SCAN": {"cell_angstrom": [10.5, 10.5, 30.0], "elements": "Si Si O O Si O Si O O O O O Si O O O Si O O O O Si O O Si O O O O O Si O O O O O O Si O O Si O O O Si O O O O O O Si O Si O O O Si O Si Si O Si Si Si Si Si O Si O Si O O O O Hf O Hf O O Hf O O Hf Hf Hf O Hf Hf O Hf O O O O O O O O Hf Hf O O O Hf Hf O Hf O O O O O Hf O O Hf Hf O O O Hf O O O O O Hf O O O Hf Hf O O O O Hf Hf Hf O O O O O O Sr Sr O Sr Sr Sr Sr O O Sr Sr O O Sr O O O Sr O Sr Sr O", "tags": "111011001010100101001111001110011000111011100111001000000111101000000110222122221111121121111222212122212212221121122211112111211122212211212121111111111111111111111111", "positions_angstrom": [[9.264, 8.662, 11.096], [8.596, 5.965, 12.449], [9.58, 7.81, 9.734], [8.092, 8.083, 7.611], [0.15, 2.59, 8.935], [5.81, 8.161, 12.073], [3.524, 4.917, 7.636], [3.116, 3.634, 6.692], [10.41, 1.082, 9.528], [4.098, 6.416, 5.145], [4.511, 5.019, 11.786], [0.769, 2.7, 5.715], [0.092, 0.721, 11.101], [2.774, 8.664, 6.114], [2.64, 6.227, 7.277], [7.662, 1.577, 9.582], [5.498, 5.743, 5.777], [0.192, 3.662, 10.122], [1.29, 6.825, 5.189], [4.812, 10.078, 5.709], [3.455, 0.408, 10.736], [4.33, 4.291, 10.402], [9.044, 7.553, 12.241], [3.518, 2.906, 10.586], [6.309, 0.128, 5.903], [5.06, 5.32, 7.283], [3.688, 7.791, 10.505], [4.376, 7.295, 16.449], [3.378, 4.904, 9.211], [6.863, 2.955, 7.346], [2.055, 2.389, 6.672], [5.09, 1.622, 9.01], [1.913, 8.41, 16.23], [10.346, 6.828, 7.53], [1.585, 2.335, 8.23], [8.13, 5.674, 8.624], [9.797, 4.91, 12.302], [7.768, 0.824, 11.066], [6.543, 1.18, 11.974], [6.619, 6.899, 5.721], [0.648, 4.662, 11.393], [1.381, 1.401, 11.773], [6.108, 7.0, 9.65], [3.594, 10.123, 8.144], [2.75, 7.057, 5.884], [7.572, 5.509, 11.254], [5.885, 4.293, 9.729], [5.499, 9.562, 9.834], [6.418, 1.572, 5.144], [9.166, 7.465, 5.289], [9.223, 1.286, 11.794], [3.431, 10.082, 6.537], [10.021, 4.987, 5.778], [7.791, 7.989, 6.003], [2.642, 0.963, 6.174], [6.151, 4.342, 5.169], [6.517, 0.387, 7.488], [3.045, 7.544, 15.481], [0.135, 9.573, 11.273], [4.429, 0.192, 9.452], [2.995, 1.775, 11.601], [9.66, 3.036, 7.699], [6.89, 5.599, 9.787], [9.029, 7.041, 8.45], [10.364, 6.546, 5.919], [6.956, 3.012, 5.713], [6.589, 1.735, 8.373], [8.534, 3.008, 5.316], [9.867, 3.431, 6.124], [1.689, 4.055, 12.435], [5.267, 8.086, 10.583], [7.341, 9.453, 5.45], [6.372, 7.485, 24.576], [8.764, 9.234, 22.569], [3.564, 0.484, 24.523], [5.106, 5.339, 16.768], [6.043, 2.235, 22.765], [10.181, 0.481, 23.054], [6.371, 0.485, 24.576], [3.515, 9.235, 22.566], [7.34, 7.347, 18.134], [9.775, 4.483, 16.104], [9.671, 2.103, 18.637], [1.905, 1.877, 20.964], [8.937, 0.374, 17.703], [7.516, 9.234, 24.153], [10.39, 7.536, 20.933], [8.872, 2.383, 20.363], [4.93, 7.484, 23.049], [5.266, 4.865, 14.845], [0.832, 9.238, 20.244], [5.83, 9.811, 15.236], [7.856, 3.037, 14.488], [6.043, 5.734, 22.764], [3.514, 2.236, 22.567], [1.122, 0.481, 24.579], [3.514, 5.738, 22.567], [2.32, 6.113, 15.101], [8.812, 3.985, 24.528], [6.431, 5.647, 20.594], [2.267, 5.732, 24.154], [6.371, 3.986, 24.578], [0.792, 9.233, 22.766], [5.78, 6.066, 18.787], [7.517, 5.734, 24.154], [2.267, 2.232, 24.154], [0.857, 5.558, 19.02], [7.516, 2.233, 24.154], [1.122, 3.982, 24.582], [3.562, 3.984, 24.522], [6.964, 1.109, 17.584], [2.483, 0.116, 20.371], [8.764, 2.235, 22.57], [5.935, 10.048, 17.113], [7.065, 6.48, 16.395], [3.564, 7.485, 24.525], [10.18, 7.482, 23.054], [4.931, 3.985, 23.05], [5.236, 0.096, 20.935], [2.524, 2.955, 19.607], [7.661, 7.396, 20.388], [9.785, 5.759, 20.082], [0.792, 5.732, 22.767], [3.598, 8.217, 14.103], [2.417, 8.176, 19.649], [9.028, 6.421, 18.384], [0.791, 2.233, 22.769], [4.059, 9.331, 19.801], [10.362, 3.748, 20.955], [10.563, 0.75, 20.977], [1.124, 7.482, 24.579], [2.268, 9.231, 24.153], [10.18, 3.982, 23.055], [6.014, 8.928, 18.994], [8.813, 7.485, 24.529], [8.813, 0.483, 24.527], [7.865, 9.104, 17.304], [6.971, 9.357, 20.779], [4.931, 0.486, 23.051], [7.864, 4.526, 15.692], [6.042, 9.235, 22.763], [7.957, 0.481, 20.245], [8.764, 5.736, 22.569], [4.127, 10.449, 18.066], [5.081, 4.206, 20.913], [10.472, 9.69, 18.586], [2.996, 3.753, 14.513], [1.759, 7.7, 9.313], [3.739, 1.872, 13.0], [4.865, 10.206, 13.135], [2.85, 6.554, 12.526], [6.176, 3.458, 12.928], [10.138, 2.352, 14.415], [1.716, 2.268, 15.73], [8.078, 9.711, 10.852], [1.784, 0.143, 16.78], [0.292, 6.702, 16.678], [5.025, 7.569, 20.986], [1.112, 6.08, 10.802], [6.059, 7.434, 14.369], [7.935, 4.285, 20.202], [9.861, 0.596, 16.102], [7.902, 5.815, 13.869], [5.098, 2.61, 18.698], [6.556, 3.955, 17.148], [1.073, 3.507, 17.616], [3.117, 5.656, 19.848], [3.637, 4.364, 17.578]]}, "run_times": ["melt and quench of 2 cells with the learned potential PET-MAD, 64 runs (168 atoms): 3,206 to 5,577 s each on 4 vCPUs (AMD EPYC, Intel Xeon).", "r²SCAN relaxation, 128 runs (168 atoms): 98 to 1,326 s each on 16 vCPUs (AMD EPYC, Intel Xeon).", "HSE06 single point, 4 runs (168 atoms): 426 to 1,154 s each on 16 vCPUs (AMD EPYC, Intel Xeon)."]}